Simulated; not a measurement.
{"formula": "RuIrS4", "space_group": "P2_1/c", "property": "orbital make-up of the electronic states", "method": {"name": "r²SCAN, with Löwdin's projections of the states", "program": "our DFT code", "known_error": "In our tests on 61 crystals, our DFT code and VASP agreed within 0.05 eV on a centre and 1 point on a share nine times in ten, but another choice of orbitals often changes a share by 10 to 60% of itself, and typically moves a centre by 0.1 eV, or by 0.3 for an early metal's d and 0.7 for a metal's p."}, "notes": ["Our DFT code projects the states on free atoms' orbitals, made orthogonal by Löwdin's method, and our own script averages over energy, so counts and shares are approximate.", "A shell's centre is the mean energy of the middle 80% of its filled states, over all its element's atoms, and its marks are the means around their 10% and 90% points. Its count includes its share of the bonds, so a formally empty shell has one too.", "Energies are from the Fermi level, and states are counted down to −12 eV, or −17 for S 3p. A shell may have gaps between its marks, so its centre is a mean and needn't be a level. Weight in a distant band can pull a mark far out, and the centre too.", "Densities of states are of both spins, and are converged to about 5%, except beside narrow peaks and in dips. Those at the Fermi level are averaged over about 0.1 eV, so beside a steep edge they take in its tail.", "The rest of the states lies in shells that aren't named, such as most elements' outer s, or in no orbital, as between the atoms. Most metals' empty p shells aren't projected on, so their neighbours' counts and shares take in part of that weight.", "These states are calculated without spin–orbit coupling, which would split Ir 5d."], "caution": "The crystal's structure or ground state is in some doubt; see the notes after the results.", "structure": {"cell": {"a": 5.667, "b": 5.665, "c": 5.673, "beta": 90.51}, "sites": [["Ru", "2a", 0, 0, 0], ["Ir", "2d", 0.5, 0, 0.5], ["S", "4e", 0.1177, 0.1204, 0.6203], ["S", "4e", 0.3706, 0.6266, 0.6274]], "relaxed_in": "r²SCAN", "starting_structure": "a calculated one from the Alexandria database"}, "values": {"filled_shells": {"Ru 4d": {"electrons_per_atom": 7.0, "centre_eV": -3.59, "lower_mark_eV": -7.2, "upper_mark_eV": -2.0}, "Ir 5d": {"electrons_per_atom": 7.5, "centre_eV": -4.58, "lower_mark_eV": -7.8, "upper_mark_eV": -2.6}, "S 3p": {"electrons_per_atom": 4.2, "centre_eV": -5.82, "lower_mark_eV": -8.4, "upper_mark_eV": -2.5}}, "states_at_the_fermi_level_per_eV_per_atom": 0.41, "mean_states_per_eV_per_atom_in_ranges_from_the_fermi_level": {"−1.5 to 0 eV": 0.11, "−0.3 to 0 eV": 0.31, "0 to 0.3 eV": 0.63, "0 to 1.5 eV": 0.69}, "shares_at_the_fermi_level_percent": {"S 3p": 58, "Ir 5d": 16, "Ru 4d": 15, "the rest": 11}, "states_at_the_fermi_level_per_eV_per_atom_of_its_element": {"Ru 4d": 0.37, "Ir 5d": 0.38, "S 3p": 0.36}}, "ground_state": {"method": "r²SCAN", "program": "our DFT code", "energy_above_hull_meV_per_atom": 71, "magnetic_order": "ferromagnetic", "kind_of_order_is_decided_in_this_method": false}, "notes_on_the_results": {"notes": ["Within 1.5 eV of the Fermi level the density of states, per eV and atom and averaged over about 0.1 eV, is highest (0.88) at +1.25 eV. Within 1.5 eV of the Fermi level it is lowest (0.013) at the lower end of that range.", "The remaining notes are on the crystal's structure and ground state.", "The magnetic order is undecided, since no order with opposed spins was tried. DFT often gives a metal weak moments that the real one lacks, so this one's may not be real."]}, "run_times": {"this_property": ["Our DFT code, r²SCAN single point with density of states (12 atoms, 294 k-points, 12×12×12 k-mesh for the density of states, spin-polarised): 88 s on 16 vCPUs (AMD EPYC)."]}}